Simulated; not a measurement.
{"material": "amorphous SiO₂/largely crystalline HfO₂ with an oxide layer of 75% P and 25% Nb", "family": "dipole layers between amorphous silica and largely crystalline hafnia", "design": {"dopant": "Nb", "codopant": "P", "share": 75}, "added_cations_1e14_per_cm2": {"Nb": 1.81, "P": 5.44}, "method": "Learned potentials made this structure. NEP89 quenched the two films, and PET-MAD relaxed them, and then, with every mass set to 25 u, melted the middle of the stack at 5000 K, held it at 3200 K for 4.5 ps, cooled it to 1400 K in 9 ps and then to 100 K, and relaxed it. r²SCAN at 500 eV (PAW, Γ point, dipole correction) then relaxed it for up to 12 steps, towards 0.12 eV/Å. Atoms tagged 0 stayed where the potentials put them, and those tagged 2 moved as one body. The undoped stacks' and crystalline oxides' values were calculated beforehand in the DFT code, with the same PAW files. A threshold shift is the vacuum step of a blank, which is the same stack with a layer of HfO₂, less this stack's. Each film's order is measured by the strongest Bragg peak of its outermost 12 cations, which is 1 in a perfect crystal. With only that many atoms, even a glass has a sizeable peak by chance. They are mostly atoms that are held during the melt, so either film can be less ordered nearer the layer. A cell counts only if a chain of bonds to oxygen joins the silica to the hafnia. By our own rule, a bond is within 1.25 times the sum of two covalent radii, or 3.1 Å for Ag, Cd, Hg, Tl, Pb, Bi and Po. This test wasn't applied to the blank's cells, or to those of the check against measurements. In trials with P alone, no chain of bonds joined the silica to the hafnia in 3 of 16 cells. The shift of such a cell is that of two separate faces with the oxide between them, and not of a bonded gate stack.", "check_against_measurements": "This method missed its check: for six elements, differences between mean shifts were 0.32 V off, where 0.25 was allowed and predicting no change gives 0.44. That supports a large change's direction, and not its size. The other quantities are unchecked. No measured shift was compared for Nb. No measured shift was compared for P.", "limits": "There is no silicon channel, gate metal or fixed charge, and the layer was put at the interface by hand. The potentials have no explicit long-range electrostatics. PET-MAD's energies favour large dipoles more than r²SCAN's do, so it probably exaggerates differences between layers. The slab's free faces can set its gap. The melt's height is fixed by an assumed volume for each oxide, which the added thickness mostly repeats.", "zero_of_the_shifts": "The blank only adds HfO₂ to HfO₂, which should shift nothing, yet its vacuum step lies 0.26 ± 0.05 V from that of the stack with no layer, for an unknown cause. So the zero of these shifts is unsure by about that much, and those from the blank were mostly more negative than the measured ones.", "threshold_shift_of_all_cells_V": {"mean": -0.595, "standard_error": 0.086, "cells": 114, "mean_from_the_stack_with_no_layer": -0.318}, "r2SCAN": {"vacuum_step_hafnia_less_silica_eV": -1.842, "slab_gap_eV": 2.769, "highest_filled_state_shares": {"Si": 0.01, "O": 0.94, "Hf": 0.01, "P": 0.05, "Nb": 0.0}, "lowest_empty_state_shares": {"Si": 0.0, "O": 0.31, "Hf": 0.05, "P": 0.01, "Nb": 0.63}, "threshold_shift_V": 0.594, "largest_force_left_eV_per_angstrom": 0.513, "dopants": {"Nb": {"effective_coordination_number": 4.97, "oxygen_bond_angstrom": 1.942, "share_of_its_oxygens_on_Si": 0.18, "share_of_its_oxygens_on_Hf": 0.73}, "P": {"effective_coordination_number": 3.91, "oxygen_bond_angstrom": 1.537, "share_of_its_oxygens_on_Si": 0.26, "share_of_its_oxygens_on_Hf": 0.57}}, "strongest_Bragg_peak_of_the_outermost": {"Hf": 1.0, "Si": 0.47}, "fewest_bonds_to_cut_to_part_the_films": 5, "Si_O_Si_bridges": 43, "oxygens_on_one_Si": 10, "O_O_bonds": 0}, "structure_from_the_learned_potentials": {"cell_angstrom": [10.5, 10.5, 30.0], "elements": "Si O O O O O O Si O Si O O Si O Si Si O O O O O O O Si O Si Si Si O Si O O Si O Si O O O Si Si O O O O O O Si Si O O O O O O Si Si O O O O O Si Si O O O O Si O Si O Si Hf O O Hf O O Hf Hf Hf O O Hf O O Hf O O O O O O Hf Hf O O Hf O O O O O O O O Hf O O Hf O O Hf Hf O O Hf O O O O O O Hf O Hf O O O Hf O O O Hf Hf Hf Hf O O O O O Hf Hf P Nb O O O Nb O O P O O O P O O O O P O O O O O O P O O P", "tags": "1110101010101110100110010101011000111110100101100001110011010011010000012111122211122211212122121112111211122212212212112221211112122121212122221111111111111111111111111111", "positions_angstrom": [[9.16, 4.56, 9.283], [0.725, 0.658, 9.903], [7.513, 5.883, 12.424], [4.388, 4.452, 6.022], [3.065, 9.386, 10.807], [7.135, 4.186, 5.955], [0.294, 2.664, 11.604], [8.097, 5.47, 6.331], [8.833, 1.235, 10.72], [2.338, 1.19, 5.767], [6.369, 1.404, 9.753], [5.652, 2.505, 7.4], [5.146, 6.252, 8.982], [5.623, 5.771, 10.472], [7.856, 7.336, 13.127], [0.326, 8.301, 8.392], [6.79, 1.261, 12.315], [5.387, 7.601, 8.0], [7.51, 8.94, 6.934], [3.606, 1.07, 14.707], [4.061, 7.353, 11.962], [2.685, 3.723, 7.735], [7.8, 0.941, 7.524], [0.724, 5.851, 11.451], [9.202, 10.196, 5.378], [7.333, 0.737, 10.876], [0.176, 9.542, 5.71], [3.078, 7.709, 10.724], [9.549, 5.746, 5.63], [10.19, 1.886, 10.271], [8.796, 8.162, 12.065], [5.148, 8.707, 5.738], [6.307, 1.23, 8.172], [0.181, 9.492, 7.324], [2.19, 10.301, 9.751], [6.386, 8.002, 13.288], [9.693, 8.467, 9.516], [3.638, 6.784, 9.457], [7.178, 5.724, 10.861], [5.132, 10.328, 5.995], [9.799, 3.037, 9.11], [1.743, 5.409, 5.795], [5.978, 4.854, 8.236], [0.094, 6.048, 12.924], [0.517, 6.892, 7.602], [3.112, 1.107, 9.329], [4.771, 7.77, 13.339], [0.481, 6.482, 6.028], [0.49, 7.967, 5.242], [2.345, 2.781, 5.309], [3.814, 0.568, 5.449], [7.67, 7.046, 10.022], [1.748, 8.902, 8.954], [10.249, 5.451, 10.172], [2.765, 4.144, 6.164], [6.256, 7.944, 6.67], [7.901, 4.398, 10.29], [4.216, 9.264, 13.685], [8.501, 5.274, 7.906], [1.829, 4.647, 11.718], [6.557, 0.323, 5.332], [7.849, 10.387, 6.263], [4.722, 10.347, 14.739], [7.397, 9.653, 10.495], [1.267, 0.123, 5.137], [1.775, 3.16, 9.807], [5.297, 0.058, 7.62], [2.272, 2.344, 8.48], [1.971, 1.234, 7.35], [5.749, 4.013, 6.846], [7.004, 6.656, 6.051], [8.417, 8.39, 10.512], [9.901, 2.168, 24.427], [2.925, 7.916, 17.394], [1.779, 5.701, 19.042], [8.359, 5.123, 19.774], [2.335, 10.448, 21.18], [3.503, 3.917, 24.854], [2.061, 7.415, 23.332], [4.652, 5.665, 24.42], [8.142, 3.435, 16.291], [9.718, 4.05, 20.821], [9.434, 0.178, 21.484], [9.899, 5.667, 24.436], [5.901, 5.666, 22.835], [5.943, 0.415, 24.802], [2.337, 0.744, 18.747], [6.91, 3.947, 21.117], [8.752, 7.418, 24.863], [9.497, 4.673, 15.36], [8.755, 0.424, 24.862], [5.372, 0.549, 21.102], [8.752, 3.916, 24.858], [4.65, 9.163, 24.426], [4.224, 9.532, 21.018], [0.651, 9.16, 22.851], [0.019, 7.264, 16.451], [9.593, 1.947, 20.66], [6.838, 7.637, 17.523], [0.694, 3.919, 24.8], [7.364, 6.834, 21.103], [8.695, 7.171, 14.472], [3.552, 4.422, 17.65], [3.179, 9.164, 23.038], [9.812, 6.501, 19.576], [3.368, 2.18, 19.797], [1.18, 7.434, 17.995], [8.43, 2.168, 23.038], [0.695, 0.417, 24.801], [7.316, 7.417, 23.329], [3.772, 9.867, 19.062], [3.503, 7.415, 24.853], [9.902, 9.167, 24.438], [5.623, 6.05, 20.771], [8.429, 9.169, 23.051], [3.175, 5.666, 23.037], [0.509, 9.608, 20.811], [0.658, 2.166, 22.845], [4.764, 9.644, 16.176], [0.617, 1.094, 19.844], [0.649, 5.67, 22.849], [3.182, 2.164, 23.044], [5.944, 3.922, 24.801], [5.282, 2.545, 20.749], [3.504, 0.413, 24.857], [4.855, 8.634, 17.764], [5.962, 2.21, 18.975], [1.905, 4.121, 21.126], [4.378, 4.425, 20.357], [7.317, 0.418, 23.334], [1.545, 7.553, 21.233], [8.428, 5.668, 23.048], [5.943, 7.412, 24.797], [3.584, 5.444, 15.751], [7.314, 3.919, 23.329], [0.702, 5.722, 20.795], [4.65, 2.166, 24.433], [1.102, 0.646, 17.108], [5.904, 2.172, 22.85], [4.748, 7.74, 20.25], [0.693, 7.418, 24.81], [5.904, 9.162, 22.844], [2.065, 3.915, 23.328], [2.066, 0.414, 23.33], [3.33, 2.184, 15.728], [2.814, 3.999, 19.221], [8.183, 1.341, 19.4], [2.821, 2.335, 12.063], [9.903, 2.37, 16.455], [10.324, 6.175, 14.877], [6.86, 5.183, 16.413], [6.431, 5.59, 18.872], [1.799, 3.127, 11.404], [7.509, 2.577, 14.454], [7.332, 1.681, 17.043], [1.333, 2.871, 18.096], [6.349, 6.201, 17.411], [1.762, 2.537, 15.616], [0.906, 9.152, 18.944], [3.577, 1.649, 17.123], [6.153, 0.523, 14.533], [7.401, 1.17, 13.812], [1.572, 7.152, 11.026], [4.409, 6.631, 14.43], [4.01, 3.468, 15.278], [1.738, 5.682, 15.335], [6.407, 10.246, 18.432], [4.846, 6.486, 17.153], [0.808, 2.115, 16.827], [8.601, 0.338, 13.832], [8.546, 4.082, 18.179], [6.966, 1.148, 18.419]]}, "structure_after_r2SCAN": {"cell_angstrom": [10.5, 10.5, 30.0], "elements": "Si O O O O O O Si O Si O O Si O Si Si O O O O O O O Si O Si Si Si O Si O O Si O Si O O O Si Si O O O O O O Si Si O O O O O O Si Si O O O O O Si Si O O O O Si O Si O Si Hf O O Hf O O Hf Hf Hf O O Hf O O Hf O O O O O O Hf Hf O O Hf O O O O O O O O Hf O O Hf O O Hf Hf O O Hf O O O O O O Hf O Hf O O O Hf O O O Hf Hf Hf Hf O O O O O Hf Hf P Nb O O O Nb O O P O O O P O O O O P O O O O O O P O O P", "tags": "1110101010101110100110010101011000111110100101100001110011010011010000012111122211122211212122121112111211122212212212112221211112122121212122221111111111111111111111111111", "positions_angstrom": [[9.102, 4.51, 9.275], [0.701, 0.607, 9.929], [7.386, 5.913, 12.381], [4.388, 4.452, 6.022], [3.034, 9.333, 10.806], [7.135, 4.186, 5.955], [0.261, 2.629, 11.592], [8.097, 5.47, 6.331], [8.833, 1.136, 10.804], [2.338, 1.19, 5.767], [6.388, 1.459, 9.736], [5.652, 2.505, 7.4], [5.102, 6.243, 8.942], [5.569, 5.794, 10.434], [7.589, 7.392, 13.083], [0.326, 8.301, 8.392], [6.701, 1.059, 12.209], [5.387, 7.601, 8.0], [7.51, 8.94, 6.934], [2.822, 0.663, 14.73], [3.917, 7.175, 11.872], [2.685, 3.723, 7.735], [7.8, 0.941, 7.524], [0.633, 5.824, 11.422], [9.202, 10.196, 5.378], [7.313, 0.658, 10.788], [0.176, 9.542, 5.71], [2.986, 7.653, 10.64], [9.549, 5.746, 5.63], [10.15, 1.828, 10.274], [8.502, 8.267, 12.041], [5.148, 8.707, 5.738], [6.307, 1.23, 8.172], [0.181, 9.492, 7.324], [2.177, 10.287, 9.765], [6.069, 7.898, 13.327], [9.698, 8.437, 9.534], [3.566, 6.748, 9.362], [7.116, 5.702, 10.815], [5.132, 10.328, 5.995], [9.715, 2.967, 9.123], [1.743, 5.409, 5.795], [5.978, 4.854, 8.236], [-0.073, 6.026, 12.866], [0.517, 6.892, 7.602], [3.081, 1.101, 9.348], [4.477, 7.52, 13.326], [0.481, 6.482, 6.028], [0.49, 7.967, 5.242], [2.345, 2.781, 5.309], [3.814, 0.568, 5.449], [7.679, 6.981, 9.956], [1.755, 8.892, 8.94], [10.196, 5.389, 10.146], [2.765, 4.144, 6.164], [6.256, 7.944, 6.67], [7.842, 4.361, 10.287], [3.727, 8.923, 13.708], [8.501, 5.274, 7.906], [1.742, 4.636, 11.725], [6.557, 0.323, 5.332], [7.849, 10.387, 6.263], [4.153, 10.192, 14.567], [7.346, 9.628, 10.225], [1.267, 0.123, 5.137], [1.737, 3.155, 9.796], [5.297, 0.058, 7.62], [2.272, 2.344, 8.48], [1.971, 1.234, 7.35], [5.749, 4.013, 6.846], [7.004, 6.656, 6.051], [8.349, 8.363, 10.428], [8.901, 1.875, 24.373], [2.516, 8.175, 17.109], [1.006, 5.533, 18.997], [7.503, 4.591, 19.685], [1.552, 10.098, 21.09], [2.503, 3.624, 24.799], [1.061, 7.123, 23.278], [3.652, 5.372, 24.365], [7.593, 3.337, 16.093], [8.891, 3.659, 20.79], [8.646, -0.229, 21.295], [8.899, 5.374, 24.381], [4.901, 5.373, 22.78], [4.943, 0.122, 24.747], [1.658, 0.346, 18.698], [6.016, 3.685, 21.085], [7.751, 7.126, 24.808], [8.988, 4.615, 15.224], [7.755, 0.131, 24.807], [4.78, 0.231, 21.064], [7.752, 3.623, 24.803], [3.65, 8.87, 24.371], [3.468, 9.252, 21.035], [-0.349, 8.868, 22.796], [-0.35, 7.104, 16.386], [8.967, 1.591, 20.675], [6.208, 7.405, 17.495], [-0.306, 3.626, 24.746], [6.278, 6.84, 21.203], [8.464, 7.196, 14.404], [2.785, 4.22, 17.59], [2.179, 8.871, 22.984], [8.719, 6.107, 19.751], [2.598, 1.876, 19.737], [0.975, 7.267, 17.766], [7.43, 1.876, 22.984], [-0.305, 0.124, 24.746], [6.316, 7.125, 23.274], [3.291, 9.653, 19.067], [2.503, 7.122, 24.798], [8.902, 8.874, 24.383], [4.742, 5.792, 20.742], [7.429, 8.877, 22.996], [2.175, 5.373, 22.982], [-0.274, 9.199, 20.689], [-0.342, 1.873, 22.79], [4.634, 9.641, 15.991], [-0.087, 0.742, 19.755], [-0.351, 5.377, 22.794], [2.182, 1.872, 22.989], [4.944, 3.629, 24.746], [4.469, 2.206, 20.645], [2.504, 0.121, 24.802], [4.441, 8.677, 17.583], [5.271, 2.016, 18.892], [1.012, 3.807, 21.011], [3.546, 4.119, 20.287], [6.317, 0.126, 23.279], [0.546, 7.258, 21.196], [7.428, 5.376, 22.993], [4.943, 7.119, 24.742], [3.228, 5.082, 15.618], [6.314, 3.626, 23.274], [-0.208, 5.427, 20.697], [3.65, 1.873, 24.378], [0.379, 0.401, 17.062], [4.904, 1.879, 22.795], [3.574, 7.333, 20.52], [-0.307, 7.125, 24.756], [4.904, 8.869, 22.789], [1.065, 3.622, 23.273], [1.066, 0.122, 23.275], [2.68, 1.828, 15.731], [2.015, 3.747, 19.155], [7.568, 1.332, 19.269], [2.779, 2.354, 12.069], [9.278, 2.186, 16.272], [9.959, 6.071, 14.79], [6.105, 4.979, 16.366], [5.666, 5.376, 18.841], [1.751, 3.121, 11.39], [7.039, 2.407, 14.33], [6.66, 1.641, 16.915], [0.574, 2.644, 18.049], [5.628, 6.003, 17.388], [1.155, 2.29, 15.609], [0.44, 8.825, 18.854], [2.899, 1.297, 17.133], [5.252, 0.73, 14.048], [6.798, 0.974, 13.794], [1.466, 7.12, 10.951], [4.129, 6.29, 14.325], [3.483, 3.042, 15.295], [1.41, 5.535, 15.329], [5.915, 10.14, 18.316], [4.139, 6.328, 17.099], [0.133, 1.871, 16.773], [7.713, -0.078, 14.257], [7.933, 3.886, 17.995], [6.371, 1.085, 18.296]]}, "notes_on_the_results": {"note": "This is one small cell. Its step scatters from cell to cell by 0.6 to 1.2 V, depending on the layer, so only the mean of many is a prediction. A state's shares are as the DFT code divides it among the atoms, and another division would give other shares. In 30 of the 114 cells in the mean, cutting 3 bonds or fewer would part the two films. The other 84 have a mean shift of −0.62 ± 0.10 V."}, "run_times": ["melt and quench of 2 cells with the learned potential PET-MAD, 64 runs (172 atoms): 2,128 to 6,033 s each on 4 vCPUs (AMD EPYC, Intel Xeon).", "r²SCAN relaxation, 127 runs (172 atoms): 105 to 955 s each on 16 vCPUs (AMD EPYC, Intel Xeon).", "HSE06 single point, 3 runs (172 atoms): 422 to 523 s each on 16 vCPUs (AMD EPYC, Intel Xeon)."]}